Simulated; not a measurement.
{"formula": "K2TlF3", "space_group": "C2/m", "property": "effective masses", "method": {"name": "r²SCAN without spin–orbit coupling or phonons, as the bare bands' conductivity masses, averaged over each edge's carriers at 300 K", "program": "The DFT code and BoltzTraP2 26.3.1"}, "notes": ["A carrier's mass is the harmonic mean over directions.", "The distance to the next band is the least at one k-point, among the states within 0.1 eV of the edge.", "Spin–orbit coupling on its heavy atoms can change the masses markedly.", "Values are capped at 50 mₑ. A heavier mass is only rough, and the interpolation's noise can make it far too light.", "Coordinates of k are in the reciprocal axes of the conventional cell.", "The remaining notes are on the crystal's structure and ground state.", "Without spin–orbit coupling, the gap in r²SCAN of a halide of Tl or Pb is typically about 10% too narrow.", "With spin–orbit coupling a gap in r²SCAN is usually too narrow, so it needn't be nearer the real one than the gap without."], "caution": "Some of these results are doubtful; see the notes after them.", "structure": {"cell": {"a": 6.606, "b": 11.439, "c": 6.64, "beta": 109.39}, "sites": [["K", "2a", 0, 0, 0], ["K", "2d", 0, 0.5, 0.5], ["K", "4g", 0, 0.332, 0], ["Tl", "4h", 0, 0.1664, 0.5], ["F", "4i", 0.2617, 0, 0.7594], ["F", "8j", 0.2493, 0.3377, 0.7605]], "relaxed_in": "r²SCAN", "starting_structure": "a calculated one from the Alexandria database"}, "values": {"electron_mass_mₑ": 0.95, "electron_masses_by_direction_mₑ": {"at 2° from a": 0.67, "along b": 0.71, "at 2° from the normal to the ab plane": 4.0}, "electron_density_of_states_mass_mₑ": 1.9, "effective_density_of_conduction_states_at_300_K_per_cm3": 6.4e+19, "conduction_bottom_at": "near k = (0.34, 1, −0.02)", "distance_to_the_next_conduction_band_eV": 1.11, "hole_mass_mₑ": 3.9, "hole_masses_by_direction_mₑ": {"at 2° from a": 2.6, "along b": 2.7, "at 2° from the normal to the ab plane": "over 50"}, "hole_density_of_states_mass_mₑ": 6.3, "effective_density_of_valence_states_at_300_K_per_cm3": 3.9e+20, "valence_top_at": "near k = (0.06, 0, −0.23)", "distance_to_the_next_valence_band_eV": 0.4}, "ground_state": {"method": "r²SCAN", "program": "dft", "energy_above_hull_meV_per_atom": 19, "magnetic_order": "none"}, "notes_on_the_results": {"notes": ["Holes, whose edge lies at a point near k = (0.06, 0, −0.23): 2.56 mₑ at 2° from a, 2.71 along b and 65 at 2° from the normal to the ab plane, with a harmonic mean of 3.87. Their density-of-states mass, with all bands and valleys, is 6.26 mₑ. At the edge's own wavevector, the next band lies 0.75 eV lower. Among the states within 0.1 eV of the edge, that vertical distance falls to about 0.40 eV."], "on_the_method": {"known_error": "We have no test on bands as narrow as its holes', whose masses depend strongly on the functional, and whose real carriers often hop as small polarons."}}, "run_times": {"this_property": ["r²SCAN single point with band energies, 5 runs (12 atoms, 36 k-points): from 6 s (bands at 320 k-points) to 14 s (bands at 262 k-points) on 16 vCPUs, summing to 55 s.", "r²SCAN single point with band energies (12 atoms, 36 k-points, bands at 2 k-points): 8 s on 4 vCPUs (Intel Xeon).", "BoltzTraP2, band interpolation and Boltzmann transport (12 atoms, 3 bands, 591 irreducible k-points): 7 s on 4 vCPUs (Intel Xeon).", "Together these used 16 vCPU-minutes."]}}